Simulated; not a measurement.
{"formula": "AgGaO2", "space_group": "R-3m", "property": "the elastic constants, and the bulk, shear and Young's moduli, in a hybrid", "method": {"name": "small strains in a hybrid, starting from the crystal as relaxed in PBE0", "program": "dft", "run_in": "PBE0", "as_run": ["The DFT code strained the relaxed crystal in PBE0. Its stresses are corrected for a coarse k-mesh by runs of r²SCAN."], "in_general": "The crystal is strained slightly along each independent direction, in the hybrid that relaxed it and its own magnetic order. Each cell's atoms are relaxed on a coarse k-mesh, and r²SCAN's change of stress on a fine one corrects for that, except in a magnetic or correlated insulator, or where a strain nearly closes r²SCAN's gap. The moduli are Hill's means at 0 K. The DFT code relaxes the crystal and each strained cell's atoms, and gives the stresses. Our own scripts combine them and fit the constants."}, "notes": ["The DFT code strained the relaxed crystal in PBE0. Its stresses are corrected for a coarse k-mesh by runs of r²SCAN."], "caution": "Some of these results are doubtful; see the notes after them.", "structure": {"cell": {"a": 2.997, "c": 18.555}, "sites": [["Ag", "3a", 0, 0, 0], ["Ga", "3b", 0, 0, 0.5], ["O", "6c", 0, 0, 0.1129]], "relaxed_in": "PBE0", "starting_structure": "a calculated one from the Open Quantum Materials Database"}, "values": {"bulk_modulus_in_GPa": 157, "shear_modulus_in_GPa": 48, "Young's_modulus_in_GPa": 132}, "notes_on_the_results": {"notes": ["Elastic constants in GPa (atoms relaxed under strains of about 1%, x along a and y in the plane of a and b): C₁₁ = 254, C₁₂ = 92.7, C₁₃ = 76.9, C₃₃ = 447, C₄₄ = 13.7, C₁₄ = 2.7.", "A polycrystal, by Hill's mean: bulk modulus 157 GPa, shear modulus 48.4 GPa, Young's modulus 132 GPa, Poisson's ratio 0.36. The crystal is so anisotropic that the mean is only a rough guide, since Reuss's and Voigt's bounds put the shear modulus between 28.0 and 68.8 GPa.", "Held at PBE0's lattice and not its own, and with its atoms relaxed, r²SCAN gives a bulk modulus of 158 GPa and a shear modulus of 48.1 GPa."]}, "run_times": {"this_calculation": ["r²SCAN relaxation in a fixed cell for the elastic constants, 5 runs (4 atoms, 400 k-points): from 7 s (3 steps) to 12 s (4 steps) on 4 vCPUs, summing to 47 s.", "PBE0 relaxation in a fixed cell for the elastic constants, 4 runs (4 atoms, 100 k-points): from 6 s (2 steps) to 11 s (3 steps) on 16 vCPUs, summing to 31 s.", "r²SCAN single point for the elastic constants, 8 runs (4 atoms): from 5 s (100 k-points) to 7 s (400 k-points) on 4 vCPUs (Intel Xeon), summing to 46 s.", "Together these used 14 vCPU-minutes."]}}